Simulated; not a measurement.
{"formula": "NdMnO3", "space_group": "Pnma", "property": "magnetic ordering temperature, exchange couplings and magnons", "method": {"name": "r²SCAN+U (U = 1.7 eV on Mn) fit to collinear orders' energies, with a classical Monte Carlo", "program": "Our DFT code and UppASD 6.0.2", "known_error": "On oxides and fluorides with a U it was mostly too low, and came within a quarter of the measured ordering temperature for 7 of 9 in our first test but only 1 of 11 in a second, where it gave 0.1 to 2 times the measured one, and it was far too high for a ferromagnetic iodide."}, "notes": ["The couplings are from the energies of collinear orders, with the relaxed crystal held. 20 runs were made, in cells of up to 40 atoms. The k-meshes have 36 to 72 points.", "The Curie–Weiss temperature is much rougher than an ordering temperature, and can have the wrong sign where couplings compete.", "A coupling's neighbours are the number of such pairs that an atom of its first site has, on average.", "With the same couplings, quantum spins S would have mean-field and Curie–Weiss temperatures (S + 1)/S times as large as these classical ones.", "With a U the couplings and magnons may still be too strong. Classical spins order too low, which can hide that in the temperature.", "The remaining notes are on the crystal's structure and ground state.", "Nd is calculated as trivalent, with its 4f electrons held in the core, so their moment and levels are left out. Its PAW file is pslibrary's, regenerated with an added f projector that was set by agreement with VASP.", "In our tests on oxides, the gap in r²SCAN with a U missed measured ones by 0.5 eV on average, and was about as often too wide as too narrow.", "r²SCAN+U can choose the wrong magnetic order, or give one to a crystal that really has none."], "caution": "Some of these results are doubtful; see the notes after them.", "structure": {"cell": {"a": 5.852, "b": 7.595, "c": 5.435}, "sites": [["Nd", "4c", 0.0709, 0.25, 0.4853], ["Mn", "4a", 0, 0, 0], ["O", "4c", 0.4769, 0.25, 0.5907], ["O", "8d", 0.1838, 0.5456, 0.7145]], "relaxed_in": "r²SCAN+U (U = 1.7 eV on Mn)", "starting_structure": "a calculated one from the Materials Project"}, "values": {"curie_temperature_without_4f_moments_K": 166, "mean_field_temperature_without_4f_moments_K": 265, "curie_weiss_temperature_without_4f_moments_K": 265, "model_keeps_the_order": true, "magnon_bandwidth_meV": 72, "spin_wave_stiffness_meV_Å2": 63, "exchange_stiffness_pJ_per_m": 1.7, "mean_spins_with_what_they_induce_μB": {"Mn": 4.0}, "chief_couplings": [{"pair": "Mn–Mn", "distance_Å": 3.8, "neighbours": 2, "J_meV": 4.0}, {"pair": "Mn–Mn", "distance_Å": 3.99, "neighbours": 4, "J_meV": 15.9}, {"pair": "Mn–Mn", "distance_Å": 5.51, "neighbours": 4, "J_meV": -0.8}]}, "measured": ["The measured magnetic order of its Mn atoms is antiferromagnetic, in an A-type pattern, by neutron diffraction, at low temperature (quoted by Mihalik et al., Physical Review B, 2017).", "The measured Néel temperature of its Mn atoms is about 85 K, from thermal expansion, on a single crystal (Berggold et al., arXiv:cond-mat/0703222, 2007).", "A real order can be non-collinear, or repeat over a longer distance than any of the few arrangements that are calculated."], "ground_state": {"method": "r²SCAN+U", "program": "our DFT code", "energy_above_hull_meV_per_atom": 0, "magnetic_order_without_4f_moments": "ferromagnetic"}, "notes_on_the_results": {"notes": ["They are fitted to E = −Σ J e·e over pairs of unit vectors, so a positive J favours parallel spins. There are 7 couplings, out to 6.6 Å, which take in those of longer bonds. Of the couplings, 4 are too small to tell from none, and taken as none. The fit misses the energies by 1.8 meV per spin, where those energies span 74 meV per spin. So large a misfit could hide weak couplings that matter, so the results are rough. The 4f spins of Nd are left out, since those electrons are held in the core. So these results are for the other spins alone. In the real crystal the 4f spins couple to those, which can change the order, its temperature and its magnons, most where the other spins' own couplings are weak.", "All of one atom's couplings add up to: Mn +68.4 meV.", "In the model this order is stable against every small turn, so no spiral, canting or other order lies lower.", "The magnons are from linear spin-wave theory without anisotropy. Their stiffness is the geometric mean of three principal values that run from 17 to 130 meV Å².", "The remaining notes are on the crystal's structure and ground state.", "The crystal's relaxation began in space group P2_1/c with 20 atoms in the primitive cell, and ended within 0.03 Å of the higher symmetry of space group Pnma.", "The gap depends on the magnetic order: on the k-points of the final runs in r²SCAN+U, an order with opposed spins at +5.6 meV per Mn has a gap about 1.1 eV wider than the given order's."]}, "run_times": {"this_property": ["Our DFT code, r²SCAN+U single point, 19 runs (spin-polarised): from 12 s (20 atoms, 72 k-points) to 52 s (40 atoms, 48 k-points) on 16 vCPUs (AMD EPYC), summing to 9.7 min.", "Our DFT code, r²SCAN+U single point (20 atoms, 72 k-points, spin-polarised): 24 s on 4 vCPUs (AMD EPYC).", "UppASD, classical Heisenberg Monte Carlo temperature scan with the model's ground state and spin waves (4 spins and 20 couplings per cell, supercells of some thousands of spins): 36 s on 16 vCPUs (AMD EPYC).", "Together these used 2.8 vCPU-hours."]}}